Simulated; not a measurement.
{"formula": "PbThI6", "space_group": "P-31c", "property": "band gap under pressure", "method": {"name": "r²SCAN+rVV10, from cells of slightly less and more volume with the shape and atoms relaxed, at 0 K", "program": "dft", "known_error": "In our tests of r²SCAN on nine mostly stiff crystals without moments, the gap's dE/d ln V was on average 1.0 eV from the measured one and its dE/dP 7 meV per GPa, though a soft crystal's error per GPa can be many times that."}, "notes": ["The slopes leave out spin–orbit coupling, which can change them.", "The remaining notes are on the crystal's structure and ground state.", "A real form can lie above another if it is made at high pressure or temperature. DFT can also misrank two forms, as r²SCAN puts rutile above anatase, and hcp Co above bcc.", "Without spin–orbit coupling, the gap in r²SCAN+rVV10 of a halide of Tl or Pb is typically about 10% too narrow.", "With spin–orbit coupling a gap in r²SCAN+rVV10 is usually too narrow, so it needn't be nearer the real one than the gap without."], "caution": "Some of these results are doubtful; see the notes after them.", "structure": {"cell": {"a": 7.624, "c": 14.1}, "sites": [["Pb", "2b", 0, 0, 0], ["Th", "2c", "1/3", "2/3", 0.25], ["I", "12i", -0.0087, 0.3456, 0.1267]], "relaxed_in": "r²SCAN+rVV10", "starting_structure": "a calculated one from the Materials Project"}, "values": {"gap_slope_with_pressure_meV_per_GPa": -108, "gap_slope_with_log_volume_eV": 1.98, "least_direct_gap_slope_with_log_volume_eV": 0.87, "hydrostatic_bulk_modulus_GPa": 18.3}, "ground_state": {"method": "r²SCAN+rVV10", "program": "dft", "energy_above_hull_meV_per_atom": 49, "band_gap_eV": 2.64, "band_gap_with_spin_orbit_eV": 2.07, "magnetic_order": "none"}, "notes_on_the_results": {"notes": ["With 2% less and more volume (steps of 0.02 in ln V), and the shape and atoms relaxed, the pressure changes by +0.39 and −0.34 GPa, which is a bulk modulus of 18.3 GPa. Each 1% of volume changes a by 0.34% and c by 0.32%.", "The r²SCAN+rVV10 gap changes by −41 meV when squeezed and by +38 meV when stretched, so dE/d ln V is 1.98 eV and dE/dP is −107.8 meV per GPa.", "The least direct gap changes by −18 meV when squeezed and by +16 meV when stretched, so its dE/d ln V is 0.87 eV and its dE/dP is −47.2 meV per GPa.", "A slope of under 1 eV in the volume is within the method's error, so even its sign is unsure.", "The remaining notes are on the crystal's structure and ground state.", "The crystal lies 49 meV per atom above another structure of this formula, one from our own calculations in space group P2_1/m."]}, "run_times": {"this_property": ["r²SCAN+rVV10 relaxation in a fixed cell, 7 runs (16 atoms, 75 k-points): from 12 s (1 step) to 26 s (4 steps) on 16 vCPUs (AMD EPYC), summing to 2.1 min.", "r²SCAN+rVV10 single point with band energies, 3 runs (16 atoms, 18 k-points, bands at 9 k-points): 21 to 23 s each on 4 vCPUs (AMD EPYC), summing to 66 s.", "Together these used 38 vCPU-minutes."]}}